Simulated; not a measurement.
{"material": "amorphous Tm₀.₇Al₀.₃O₀.₉₁N₀.₃₉ on SiGe₃", "family": "amorphous insulators on silicon, germanium and other cubic channels", "design": {"channel": "SiGe3", "host": "Tm", "guest": "Al", "share": 0.3, "nitrogen": 0.3}, "what": "one periodic stack of amorphous Tm₀.₇Al₀.₃O₀.₉₁N₀.₃₉ and SiGe₃(001), with two interfaces", "formula": "Al17Tm39Ge64N26O61Si24", "method": "A stack is periodic, with two abrupt interfaces on SiGe₃(001), and has no native oxide, interlayer, hydrogen or fixed charge. The insulator has just enough extra anions to take the electrons of the faces' cut bonds. The channel is an unstrained, ordered cell of eight atoms, and not a random alloy. The insulator was melted and quenched between the faces by the learned potential PET-MAD, with every mass set to 25 u, under restraints that keep the channel whole, its back bonds free of anions, the anions apart and the film unpolarised. Then r²SCAN relaxed it for up to about eight steps at one k-point, with the channel's inner planes held, and lined up the two sides by the potentials at their atoms. The insulator's edges are medians over 6 cells of the glass alone, which PET-MAD quenched and r²SCAN relaxed. They are from PBE0 with 1/ε∞ of exact exchange, in one snapshot of PET-MAD's zero-point and 300 K vibrations. The channel's edges are HSE06's at r²SCAN's lattice, with the valence edge raised as spin–orbit coupling raises r²SCAN's. The code is our DFT code, but for the channel's lattice and spin–orbit shift and the glass's ε∞, which are VASP's.", "check_against_measurements": {"summary": "This method failed its check, against internal photoemission from one group on 12 channels and photoemission from seven groups on silicon. Between channels, a change in the insulator's conduction edge over the channel's valence edge was 0.68 eV off (root mean square), where 0.5 was allowed and predicting no change gives 0.70. A change of insulator was 0.69 eV off for electrons, against 0.64, and 0.87 for holes, against 0.92. Without silica, both were about twice as far off as predicting no change. Against internal photoemission, the conduction edges of insulators other than silica lay 0.5 eV too low on silicon, on average, and 0.5 eV too high on germanium. Barriers for holes were 0.7 eV too high on average, and Al₂O₃'s and HfO₂'s on silicon 0.9 to 2.3 eV too high. Nine of the alloy channels weren't compared, SiGe among them. The channel's gap, which the barrier for electrons subtracts, is unchecked, as are the density, the permittivity and the bonds.", "properties": {}}, "known_limit": "Where our DFT code holds a lanthanide's 4f shell in the core, it uses pslibrary's PAW files with an added f projector. That projector was set by agreement with VASP, so a repeat in VASP isn't wholly independent.", "caveats": ["The potential feels no long-range field, and it sets where the ions near the interface end up, and so the interface's dipole. Melting eight pairs again in r²SCAN moved their mean barriers by up to 0.7 eV, and the standard errors leave that out.", "A stack has a gap if r²SCAN gives it over 0.3 eV at its one k-point. The others are averaged in, and the mean is unsound if they are the majority.", "The learned potential treated Tm as Lu. DFT has Tm with its 4f shell in the core, so the edges leave out any 4f levels.", "By our own rule, a cell is partly crystallised if its cations' strongest Bragg peak is over half a perfect crystal's. Glassy ones have 0.15 to 0.4 of it, and some lie between.", "The hybrid's gaps of these glasses can miss those of real films by about 2 eV either way. Silica's is 9.9 eV against a measured 8.9 (Afanas'ev and Stesmans, 2000)."], "this_stack": {"electron_barrier_ev": 1.96, "hole_barrier_ev": 1.423, "r2scan_gap_at_one_k_point_ev": 0.27}, "mean_of_all_stacks": {"electron_barrier_ev": 2.014, "hole_barrier_ev": 1.37, "percent_with_a_gap": 50.0}, "partly_crystallised": false, "strongest_bragg_peak_of_the_cations": 0.243, "mean_atom_of_the_channel_faces": {"bonds_to_insulator_anions": 1.875, "bonds_to_insulator_cations": 0.125, "bonds_along_the_face": 0.0, "share_with_under_four_bonds": 0.062}, "largest_force_left_ev_angstrom": 0.184, "quench_ps": 13.8, "structure_from_learned_potential": {"lattice_angstrom": [[11.229, 0.0, 0.0], [0.0, 11.229, 0.0], [0.0, 0.0, 31.561]], "sites_fractional": [["Ge", 0.0418, 0.0385, 0.4419], ["Ge", 0.2466, 0.2561, 0.4355], ["Ge", 0.0073, 0.5271, 0.4489], ["Ge", 0.2441, 0.7209, 0.4388], ["Ge", 0.5034, 0.0369, 0.4496], ["Ge", 0.7321, 0.215, 0.4448], ["Ge", 0.5196, 0.4856, 0.4422], ["Ge", 0.7316, 0.7328, 0.45], ["Ge", 0.3782, 0.1293, 0.3953], ["Ge", 0.3875, 0.6102, 0.3958], ["Ge", 0.8765, 0.1158, 0.3984], ["Ge", 0.8718, 0.6349, 0.4007], ["Si", 0.1173, 0.3895, 0.3999], ["Si", 0.1342, 0.8783, 0.4009], ["Si", 0.6406, 0.3684, 0.3974], ["Si", 0.6178, 0.8784, 0.4061], ["Si", 0.2523, 0.9992, 0.3556], ["Si", 0.2469, 0.4987, 0.3551], ["Si", 0.7444, 0.9916, 0.3578], ["Si", 0.7558, 0.5017, 0.3563], ["Ge", 0.9985, 0.2543, 0.3568], ["Ge", 0.0038, 0.7561, 0.3571], ["Ge", 0.5073, 0.2543, 0.3543], ["Ge", 0.5036, 0.7572, 0.3568], ["Ge", 0.1264, 0.1236, 0.3113], ["Ge", 0.3736, 0.3764, 0.3113], ["Ge", 0.1264, 0.6236, 0.3113], ["Ge", 0.3736, 0.8764, 0.3113], ["Ge", 0.6264, 0.1236, 0.3113], ["Ge", 0.8736, 0.3764, 0.3113], ["Ge", 0.6264, 0.6236, 0.3113], ["Ge", 0.8736, 0.8764, 0.3113], ["Ge", 0.0014, 0.9986, 0.2658], ["Ge", 0.2486, 0.2514, 0.2658], ["Ge", 0.0014, 0.4986, 0.2658], ["Ge", 0.2486, 0.7514, 0.2658], ["Ge", 0.5014, 0.9986, 0.2658], ["Ge", 0.7486, 0.2514, 0.2658], ["Ge", 0.5014, 0.4986, 0.2658], ["Ge", 0.7486, 0.7514, 0.2658], ["Ge", 0.3736, 0.1236, 0.2214], ["Ge", 0.3736, 0.6236, 0.2214], ["Ge", 0.8736, 0.1236, 0.2214], ["Ge", 0.8736, 0.6236, 0.2214], ["Si", 0.1264, 0.3764, 0.2214], ["Si", 0.1264, 0.8764, 0.2214], ["Si", 0.6264, 0.3764, 0.2214], ["Si", 0.6264, 0.8764, 0.2214], ["Si", 0.2486, 0.9986, 0.1779], ["Si", 0.2486, 0.4986, 0.1779], ["Si", 0.7486, 0.9986, 0.1779], ["Si", 0.7486, 0.4986, 0.1779], ["Ge", 0.0014, 0.2514, 0.1779], ["Ge", 0.0014, 0.7514, 0.1779], ["Ge", 0.5014, 0.2514, 0.1779], ["Ge", 0.5014, 0.7514, 0.1779], ["Ge", 0.1264, 0.1236, 0.1334], ["Ge", 0.3736, 0.3764, 0.1334], ["Ge", 0.1264, 0.6236, 0.1334], ["Ge", 0.3736, 0.8764, 0.1334], ["Ge", 0.6264, 0.1236, 0.1334], ["Ge", 0.8736, 0.3764, 0.1334], ["Ge", 0.6264, 0.6236, 0.1334], ["Ge", 0.8736, 0.8764, 0.1334], ["Ge", 0.0001, 1.0, 0.0851], ["Ge", 0.2493, 0.2588, 0.0859], ["Ge", 0.0024, 0.4986, 0.0858], ["Ge", 0.251, 0.7529, 0.0841], ["Ge", 0.4962, 0.9995, 0.0878], ["Ge", 0.7515, 0.2541, 0.0882], ["Ge", 0.4923, 0.5012, 0.0851], ["Ge", 0.75, 0.7514, 0.0879], ["Ge", 0.3699, 0.1253, 0.0423], ["Ge", 0.3642, 0.6223, 0.0339], ["Ge", 0.8751, 0.1342, 0.0409], ["Ge", 0.864, 0.6169, 0.0419], ["Si", 0.1396, 0.3953, 0.0385], ["Si", 0.1293, 0.8823, 0.0387], ["Si", 0.625, 0.3748, 0.0452], ["Si", 0.6252, 0.877, 0.0454], ["Si", 0.2341, 0.0283, 0.9946], ["Si", 0.2168, 0.5359, 0.9813], ["Si", 0.731, 0.0163, 0.0038], ["Si", 0.729, 0.4964, 0.9966], ["Ge", 0.0318, 0.249, 0.9982], ["Ge", 0.0197, 0.7218, 0.0036], ["Ge", 0.5316, 0.2237, 0.0009], ["Ge", 0.5348, 0.7234, 0.9976], ["O", 0.5242, 0.5247, 0.8732], ["Al", 0.4173, 0.3723, 0.5261], ["Tm", 0.7478, 0.3585, 0.7334], ["Tm", 0.7646, 0.159, 0.8254], ["O", 0.0584, 0.5852, 0.8728], ["O", 0.965, 0.7893, 0.8268], ["Tm", 0.7072, 0.254, 0.9268], ["Tm", 0.3557, 0.3155, 0.6362], ["Tm", 0.9551, 0.569, 0.5713], ["O", 0.9674, 0.9036, 0.7448], ["O", 0.4861, 0.7961, 0.7706], ["O", 0.2248, 0.8974, 0.7519], ["O", 0.3229, 0.3126, 0.4822], ["O", 0.2352, 0.0055, 0.5666], ["Tm", 0.1945, 0.6209, 0.6419], ["Tm", 0.0862, 0.9486, 0.7992], ["Al", 0.5559, 0.2044, 0.7237], ["N", 0.579, 0.2942, 0.776], ["N", 0.6339, 0.1071, 0.9749], ["Al", 0.5651, 0.9455, 0.7608], ["Tm", 0.6802, 0.6358, 0.9035], ["O", 0.4048, 0.0497, 0.4967], ["Tm", 0.6528, 0.4208, 0.8308], ["O", 0.1888, 0.8696, 0.854], ["O", 0.6843, 0.51, 0.6943], ["O", 0.686, 0.9353, 0.9022], ["N", 0.3314, 0.2866, 0.5661], ["O", 0.5719, 0.5477, 0.7858], ["Tm", 0.4805, 0.1555, 0.8146], ["Tm", 0.9236, 0.6041, 0.6994], ["O", 0.9966, 0.5815, 0.6367], ["Tm", 0.8175, 0.8615, 0.784], ["Tm", 0.9402, 0.8455, 0.5315], ["Al", 0.6965, 0.8679, 0.675], ["O", 0.8404, 0.1694, 0.8885], ["Tm", 0.9126, 0.6025, 0.8211], ["Al", 0.2299, 0.221, 0.8458], ["N", 0.2972, 0.5827, 0.7862], ["N", 0.7134, 0.1931, 0.703], ["O", 0.2869, 0.7669, 0.6732], ["N", 0.4708, 0.3297, 0.695], ["O", 0.5001, 0.9678, 0.5792], ["O", 0.5237, 0.7788, 0.9452], ["O", 0.0053, 0.9375, 0.6551], ["Al", 0.6055, 0.9127, 0.8549], ["N", 0.7847, 0.7861, 0.499], ["O", 0.5699, 0.7934, 0.6512], ["Tm", 0.0211, 0.3124, 0.7755], ["O", 0.9336, 0.5048, 0.4983], ["N", 0.4554, 0.9698, 0.869], ["O", 0.6759, 0.2413, 0.6066], ["Tm", 0.5817, 0.1449, 0.544], ["Tm", 0.7031, 0.6535, 0.6193], ["Al", 0.4325, 0.5919, 0.5922], ["Al", 0.5335, 0.4747, 0.6782], ["N", 0.064, 0.154, 0.7311], ["O", 0.6167, 0.2542, 0.8648], ["Tm", 0.5006, 0.9638, 0.9366], ["O", 0.6398, 0.6051, 0.9776], ["O", 0.2545, 0.0038, 0.6668], ["Al", 0.8182, 0.8802, 0.9247], ["O", 0.1154, 0.3199, 0.8324], ["Tm", 0.6652, 0.8686, 0.5515], ["O", 0.7833, 0.7247, 0.6767], ["Al", 0.1611, 0.5384, 0.7494], ["O", 0.1036, 0.1255, 0.881], ["O", 0.2748, 0.2548, 0.9002], ["O", 0.2896, 0.4859, 0.9406], ["N", 0.7645, 0.9931, 0.6474], ["O", 0.9738, 0.0017, 0.4912], ["O", 0.9282, 0.4158, 0.7172], ["Tm", 0.9096, 0.1364, 0.5332], ["O", 0.0579, 0.711, 0.5477], ["O", 0.034, 0.3181, 0.9422], ["N", 0.7976, 0.5119, 0.8668], ["O", 0.3133, 0.7474, 0.4899], ["O", 0.32, 0.976, 0.9581], ["O", 0.4606, 0.584, 0.7107], ["Al", 0.6465, 0.3869, 0.5876], ["N", 0.6524, 0.0013, 0.809], ["N", 0.1399, 0.1362, 0.9771], ["N", 0.5815, 0.3528, 0.5351], ["O", 0.9646, 0.9973, 0.5775], ["Al", 0.1442, 0.2093, 0.9256], ["O", 0.9162, 0.1878, 0.651], ["O", 0.6259, 0.7543, 0.8493], ["Tm", 0.0507, 0.2957, 0.6834], ["O", 0.0527, 0.5112, 0.7896], ["Tm", 0.4142, 0.384, 0.9049], ["N", 0.6459, 0.5887, 0.4642], ["Al", 0.3051, 0.9718, 0.8513], ["O", 0.5603, 0.4893, 0.6208], ["Tm", 0.2176, 0.6257, 0.5348], ["Tm", 0.7432, 0.4475, 0.505], ["Al", 0.7533, 0.1603, 0.6472], ["Al", 0.9586, 0.0733, 0.8771], ["O", 0.8322, 0.3171, 0.7943], ["Tm", 0.2717, 0.0767, 0.7334], ["Tm", 0.191, 0.4902, 0.8377], ["O", 0.8126, 0.9253, 0.9768], ["Tm", 0.3687, 0.8952, 0.5365], ["Tm", 0.5044, 0.6625, 0.5056], ["N", 0.3251, 0.7265, 0.5861], ["N", 0.4691, 0.0736, 0.7443], ["Tm", 0.1215, 0.0725, 0.6165], ["O", 0.8152, 0.6641, 0.7656], ["N", 0.6875, 0.8772, 0.732], ["O", 0.1288, 0.48, 0.569], ["N", 0.2717, 0.091, 0.813], ["Tm", 0.4757, 0.6612, 0.8244], ["O", 0.1376, 0.6175, 0.4645], ["O", 0.3395, 0.5053, 0.6305], ["Tm", 0.6421, 0.6735, 0.7333], ["O", 0.5184, 0.2993, 0.95], ["Tm", 0.9015, 0.0538, 0.7043], ["O", 0.9518, 0.9377, 0.9037], ["O", 0.7708, 0.4862, 0.5743], ["N", 0.1741, 0.2689, 0.6342], ["O", 0.9273, 0.0469, 0.8214], ["N", 0.6103, 0.14, 0.4705], ["O", 0.0796, 0.2166, 0.5545], ["Tm", 0.3383, 0.7225, 0.7367], ["Tm", 0.3976, 0.8729, 0.6329], ["N", 0.1166, 0.6519, 0.7112], ["O", 0.3562, 0.3352, 0.8295], ["Tm", 0.1199, 0.8532, 0.6985], ["Tm", 0.0468, 0.7761, 0.8879], ["O", 0.739, 0.0469, 0.5441], ["O", 0.1872, 0.3894, 0.7335], ["O", 0.8166, 0.2721, 0.4898], ["O", 0.5313, 0.8424, 0.5039], ["Tm", 0.9396, 0.4896, 0.9205], ["Al", 0.1671, 0.329, 0.5799], ["Tm", 0.2471, 0.1518, 0.5225], ["N", 0.8244, 0.7841, 0.5882], ["Tm", 0.4201, 0.4228, 0.7602], ["O", 0.8523, 0.7258, 0.9167], ["O", 0.5686, 0.6738, 0.5694], ["N", 0.1471, 0.148, 0.4605], ["Al", 0.8827, 0.9181, 0.6178], ["N", 0.0933, 0.6194, 0.9665], ["N", 0.7842, 0.4208, 0.9556], ["O", 0.3917, 0.5277, 0.5394]]}, "structure_after_r2scan": {"lattice_angstrom": [[11.229, 0.0, 0.0], [0.0, 11.229, 0.0], [0.0, 0.0, 31.561]], "sites_fractional": [["Ge", 0.0392, 0.0363, 0.444], ["Ge", 0.2433, 0.2522, 0.4387], ["Ge", 0.0053, 0.5249, 0.4504], ["Ge", 0.2432, 0.7164, 0.4404], ["Ge", 0.5007, 0.0322, 0.4532], ["Ge", 0.7299, 0.2102, 0.4473], ["Ge", 0.5128, 0.482, 0.4444], ["Ge", 0.7291, 0.7241, 0.453], ["Ge", 0.3769, 0.1265, 0.3965], ["Ge", 0.3875, 0.6079, 0.3965], ["Ge", 0.8751, 0.1147, 0.3998], ["Ge", 0.87, 0.6309, 0.4005], ["Si", 0.1177, 0.3867, 0.4003], ["Si", 0.1331, 0.8762, 0.4027], ["Si", 0.6361, 0.3667, 0.3999], ["Si", 0.6196, 0.8726, 0.4057], ["Si", 0.2512, 0.9969, 0.3564], ["Si", 0.2465, 0.4984, 0.3555], ["Si", 0.744, 0.9915, 0.3583], ["Si", 0.7517, 0.4971, 0.3572], ["Ge", 0.9974, 0.2527, 0.3574], ["Ge", 0.0032, 0.7549, 0.3577], ["Ge", 0.5068, 0.2521, 0.3554], ["Ge", 0.5017, 0.7553, 0.3569], ["Ge", 0.1264, 0.1236, 0.3113], ["Ge", 0.3736, 0.3764, 0.3113], ["Ge", 0.1264, 0.6236, 0.3113], ["Ge", 0.3736, 0.8764, 0.3113], ["Ge", 0.6264, 0.1236, 0.3113], ["Ge", 0.8736, 0.3764, 0.3113], ["Ge", 0.6264, 0.6236, 0.3113], ["Ge", 0.8736, 0.8764, 0.3113], ["Ge", 0.0014, 0.9986, 0.2658], ["Ge", 0.2486, 0.2514, 0.2658], ["Ge", 0.0014, 0.4986, 0.2658], ["Ge", 0.2486, 0.7514, 0.2658], ["Ge", 0.5014, 0.9986, 0.2658], ["Ge", 0.7486, 0.2514, 0.2658], ["Ge", 0.5014, 0.4986, 0.2658], ["Ge", 0.7486, 0.7514, 0.2658], ["Ge", 0.3736, 0.1236, 0.2214], ["Ge", 0.3736, 0.6236, 0.2214], ["Ge", 0.8736, 0.1236, 0.2214], ["Ge", 0.8736, 0.6236, 0.2214], ["Si", 0.1264, 0.3764, 0.2214], ["Si", 0.1264, 0.8764, 0.2214], ["Si", 0.6264, 0.3764, 0.2214], ["Si", 0.6264, 0.8764, 0.2214], ["Si", 0.2486, 0.9986, 0.1779], ["Si", 0.2486, 0.4986, 0.1779], ["Si", 0.7486, 0.9986, 0.1779], ["Si", 0.7486, 0.4986, 0.1779], ["Ge", 0.0014, 0.2514, 0.1779], ["Ge", 0.0014, 0.7514, 0.1779], ["Ge", 0.5014, 0.2514, 0.1779], ["Ge", 0.5014, 0.7514, 0.1779], ["Ge", 0.1264, 0.1236, 0.1334], ["Ge", 0.3736, 0.3764, 0.1334], ["Ge", 0.1264, 0.6236, 0.1334], ["Ge", 0.3736, 0.8764, 0.1334], ["Ge", 0.6264, 0.1236, 0.1334], ["Ge", 0.8736, 0.3764, 0.1334], ["Ge", 0.6264, 0.6236, 0.1334], ["Ge", 0.8736, 0.8764, 0.1334], ["Ge", 0.9991, 1.0, 0.0862], ["Ge", 0.2493, 0.257, 0.0871], ["Ge", 0.0033, 0.4982, 0.0866], ["Ge", 0.2516, 0.7505, 0.0853], ["Ge", 0.4957, 0.9985, 0.0888], ["Ge", 0.7522, 0.2526, 0.0895], ["Ge", 0.4915, 0.5, 0.0868], ["Ge", 0.75, 0.7504, 0.0891], ["Ge", 0.3663, 0.1208, 0.0437], ["Ge", 0.3626, 0.6166, 0.0358], ["Ge", 0.872, 0.1315, 0.042], ["Ge", 0.8579, 0.6121, 0.0433], ["Si", 0.1371, 0.3887, 0.0399], ["Si", 0.128, 0.8799, 0.0408], ["Si", 0.621, 0.3701, 0.0481], ["Si", 0.6229, 0.8737, 0.0474], ["Si", 0.2305, 0.0228, 0.9966], ["Si", 0.2175, 0.5249, 0.9844], ["Si", 0.7282, 0.0119, 0.0064], ["Si", 0.7224, 0.4902, 0.0001], ["Ge", 0.0295, 0.2426, 0.0004], ["Ge", 0.0217, 0.7108, 0.0087], ["Ge", 0.5293, 0.2179, 0.0041], ["Ge", 0.5303, 0.7195, 0.0009], ["O", 0.5187, 0.523, 0.8769], ["Al", 0.4148, 0.3679, 0.5288], ["Tm", 0.7459, 0.3573, 0.737], ["Tm", 0.7554, 0.159, 0.8266], ["O", 0.052, 0.5822, 0.8771], ["O", 0.9445, 0.7751, 0.8323], ["Tm", 0.7017, 0.2498, 0.9301], ["Tm", 0.3598, 0.3139, 0.6383], ["Tm", 0.9515, 0.5644, 0.5759], ["O", 0.9695, 0.9001, 0.7489], ["O", 0.4889, 0.7908, 0.7721], ["O", 0.2268, 0.902, 0.753], ["O", 0.3189, 0.3079, 0.4849], ["O", 0.2334, 0.0014, 0.5694], ["Tm", 0.19, 0.6157, 0.6436], ["Tm", 0.0888, 0.9765, 0.7973], ["Al", 0.559, 0.199, 0.7277], ["N", 0.5808, 0.2844, 0.7807], ["N", 0.6293, 0.1012, 0.9784], ["Al", 0.5663, 0.9401, 0.7633], ["Tm", 0.6715, 0.6339, 0.9072], ["O", 0.398, 0.0465, 0.498], ["Tm", 0.6465, 0.4172, 0.8347], ["O", 0.1774, 0.8741, 0.8533], ["O", 0.6847, 0.5073, 0.6963], ["O", 0.6786, 0.922, 0.9069], ["N", 0.3279, 0.2832, 0.5686], ["O", 0.5691, 0.5418, 0.7889], ["Tm", 0.4787, 0.1435, 0.8171], ["Tm", 0.9216, 0.5993, 0.7041], ["O", 0.9919, 0.5734, 0.641], ["Tm", 0.8189, 0.8593, 0.7891], ["Tm", 0.9407, 0.8389, 0.5343], ["Al", 0.6948, 0.8645, 0.678], ["O", 0.8288, 0.1619, 0.8905], ["Tm", 0.9041, 0.5907, 0.8239], ["Al", 0.2323, 0.2235, 0.8487], ["N", 0.2969, 0.5822, 0.7897], ["N", 0.7182, 0.1874, 0.7073], ["O", 0.2832, 0.7628, 0.6745], ["N", 0.4738, 0.3244, 0.6991], ["O", 0.4981, 0.9653, 0.5807], ["O", 0.5147, 0.7696, 0.9483], ["O", 0.0018, 0.9318, 0.658], ["Al", 0.6009, 0.905, 0.8582], ["N", 0.7828, 0.7787, 0.5012], ["O", 0.5666, 0.7897, 0.6555], ["Tm", 0.0196, 0.312, 0.7806], ["O", 0.9326, 0.5, 0.4994], ["N", 0.449, 0.9578, 0.8719], ["O", 0.6755, 0.2362, 0.61], ["Tm", 0.5799, 0.1382, 0.5481], ["Tm", 0.7002, 0.6478, 0.6236], ["Al", 0.4296, 0.5894, 0.5948], ["Al", 0.5342, 0.4696, 0.6814], ["N", 0.0636, 0.1444, 0.7385], ["O", 0.6038, 0.2536, 0.8703], ["Tm", 0.4957, 0.9558, 0.9396], ["O", 0.635, 0.6009, 0.9823], ["O", 0.2534, 0.0003, 0.6679], ["Al", 0.8135, 0.871, 0.9288], ["O", 0.1127, 0.3192, 0.8382], ["Tm", 0.6627, 0.863, 0.5544], ["O", 0.7813, 0.7221, 0.68], ["Al", 0.1627, 0.5354, 0.7536], ["O", 0.0911, 0.1185, 0.8829], ["O", 0.2716, 0.2424, 0.9041], ["O", 0.2859, 0.4782, 0.9425], ["N", 0.7626, 0.9888, 0.65], ["O", 0.9719, 0.996, 0.4931], ["O", 0.929, 0.4108, 0.7223], ["Tm", 0.9078, 0.1299, 0.5357], ["O", 0.0573, 0.7042, 0.552], ["O", 0.0278, 0.3113, 0.9455], ["N", 0.7896, 0.5079, 0.8724], ["O", 0.3111, 0.7416, 0.4914], ["O", 0.3145, 0.9671, 0.9606], ["O", 0.4602, 0.5781, 0.7138], ["Al", 0.6445, 0.381, 0.5903], ["N", 0.6454, 0.9972, 0.8131], ["N", 0.1349, 0.1291, 0.9794], ["N", 0.5787, 0.3469, 0.5382], ["O", 0.9623, 0.9907, 0.58], ["Al", 0.1356, 0.2008, 0.927], ["O", 0.9195, 0.1799, 0.6549], ["O", 0.6239, 0.7485, 0.8521], ["Tm", 0.0504, 0.2888, 0.6881], ["O", 0.0537, 0.5079, 0.7936], ["Tm", 0.4138, 0.3732, 0.906], ["N", 0.6434, 0.5832, 0.4666], ["Al", 0.2994, 0.9689, 0.8539], ["O", 0.558, 0.4812, 0.6239], ["Tm", 0.2149, 0.6181, 0.5365], ["Tm", 0.7416, 0.4417, 0.5076], ["Al", 0.7547, 0.1558, 0.6505], ["Al", 0.9468, 0.066, 0.8791], ["O", 0.8303, 0.3232, 0.7995], ["Tm", 0.2764, 0.0764, 0.7314], ["Tm", 0.1888, 0.49, 0.8423], ["O", 0.8114, 0.9215, 0.9803], ["Tm", 0.3636, 0.8892, 0.5383], ["Tm", 0.5026, 0.6581, 0.5088], ["N", 0.3243, 0.7235, 0.5873], ["N", 0.4704, 0.0677, 0.7466], ["Tm", 0.1163, 0.0679, 0.6192], ["O", 0.8126, 0.656, 0.7678], ["N", 0.6925, 0.8775, 0.7352], ["O", 0.1262, 0.4753, 0.5736], ["N", 0.2729, 0.0928, 0.8168], ["Tm", 0.4718, 0.6571, 0.8265], ["O", 0.1339, 0.6156, 0.4661], ["O", 0.3381, 0.5035, 0.6335], ["Tm", 0.6406, 0.6714, 0.736], ["O", 0.5141, 0.2956, 0.9544], ["Tm", 0.8953, 0.0442, 0.7081], ["O", 0.9423, 0.9315, 0.9062], ["O", 0.7696, 0.4786, 0.5771], ["N", 0.1768, 0.2644, 0.6389], ["O", 0.9153, 0.0406, 0.8233], ["N", 0.6108, 0.1312, 0.4734], ["O", 0.0771, 0.2109, 0.5596], ["Tm", 0.3379, 0.7188, 0.7379], ["Tm", 0.3939, 0.8698, 0.6349], ["N", 0.1175, 0.6466, 0.7148], ["O", 0.3513, 0.3396, 0.8351], ["Tm", 0.1182, 0.8484, 0.7016], ["Tm", 0.0413, 0.7754, 0.8874], ["O", 0.738, 0.0418, 0.547], ["O", 0.1927, 0.3847, 0.74], ["O", 0.8133, 0.2661, 0.4925], ["O", 0.5291, 0.8397, 0.5058], ["Tm", 0.9323, 0.4918, 0.9248], ["Al", 0.1657, 0.3246, 0.5843], ["Tm", 0.2431, 0.1481, 0.5258], ["N", 0.8231, 0.7772, 0.5908], ["Tm", 0.4159, 0.4176, 0.7632], ["O", 0.8483, 0.7163, 0.9243], ["O", 0.5668, 0.6693, 0.573], ["N", 0.1409, 0.1476, 0.4633], ["Al", 0.88, 0.9119, 0.6204], ["N", 0.0919, 0.6074, 0.9732], ["N", 0.7793, 0.4153, 0.9599], ["O", 0.3897, 0.5223, 0.5426]]}, "definitions": "The barrier for holes is the channel's valence edge less the insulator's, and that for electrons is the insulator's conduction edge less the channel's. By our own rule, the glass's valence edge passes over one filled level for every 20 anions, which in oxides usually puts it 0.2 to 0.7 eV under the highest, and with nitrogen can put it further. Its conduction edge passes over up to as many empty levels that are spread over fewer than ten atoms.", "run_times": ["r²SCAN and HSE06 on the channel's crystal in our DFT code (8 atoms): 227 s on 16 vCPUs (AMD EPYC).", "melt, quench and vibrations of the glass with PET-MAD, 6 runs (106 atoms): 1,789 to 2,173 s each on 4 vCPUs (AMD EPYC).", "r²SCAN relaxation of the glass in our DFT code, 6 runs (106 atoms): 152 to 330 s each on 16 vCPUs (AMD EPYC, Intel Xeon).", "levels of the glass in our DFT code, once with HSE06 and twice with dielectric-dependent PBE0, 6 runs (106 atoms): 190 to 588 s each on 16 vCPUs (AMD EPYC, Intel Xeon).", "melt and quench of the insulator on the channel with PET-MAD, 10 runs (231 atoms): 570 to 1,096 s each on 16 vCPUs (AMD EPYC, Intel Xeon).", "r²SCAN relaxation of the stack in our DFT code, 10 runs (231 atoms): 243 to 454 s each on 16 vCPUs (AMD EPYC)."]}